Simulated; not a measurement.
{"formula": "Ge3Ir2S3", "space_group": "R-3", "property": "orbital make-up of the electronic states", "method": {"name": "r²SCAN, with Löwdin's projections of the states", "program": "our DFT code", "known_error": "In our tests on 61 crystals, our DFT code and VASP agreed within 0.05 eV on a centre and 1 point on a share nine times in ten, but another choice of orbitals often changes a share by 10 to 60% of itself, and typically moves a centre by 0.1 eV, or by 0.3 for an early metal's d and 0.7 for a metal's p."}, "notes": ["Our DFT code projects the states on free atoms' orbitals, made orthogonal by Löwdin's method, and our own script averages over energy, so counts and shares are approximate.", "A shell's centre is the mean energy of the middle 80% of its filled states, over all its element's atoms, and its marks are the means around their 10% and 90% points. Its count includes its share of the bonds, so a formally empty shell has one too.", "Energies are from the valence-band top, and states are counted down to −12 eV, or −17 for Ge 4s, Ge 4p and S 3p. A shell may have gaps between its marks, so its centre is a mean and needn't be a level. Weight in a distant band can pull a mark far out, and the centre too.", "The shares of the highest filled and the lowest empty state are means over any states that are degenerate with them. Those within 0.3 eV can differ, since a flatter band nearby can outweigh that state.", "The rest of the states lies in shells that aren't named, such as most elements' outer s, or in no orbital, as between the atoms. Most metals' empty p shells aren't projected on, so their neighbours' counts and shares take in part of that weight.", "These states are calculated without spin–orbit coupling, which would split Ir 5d.", "The remaining notes are on the crystal's structure and ground state.", "The gap in r²SCAN is typically 20 to 30% too narrow, by our tests."], "structure": {"cell": {"a": 11.768, "c": 14.482}, "sites": [["Ge", "18f", 0.0168, 0.1781, 0.3399], ["Ge", "18f", 0.0588, 0.6, 0.6027], ["Ir", "6c", 0, 0, 0.2482], ["Ir", "18f", 0.0004, 0.4987, 0.7528], ["S", "18f", 0.0251, 0.1881, 0.8348], ["S", "18f", 0.0508, 0.596, 0.0958]], "relaxed_in": "r²SCAN", "starting_structure": "a calculated one from the Open Quantum Materials Database"}, "values": {"filled_shells": {"Ge 4s": {"electrons_per_atom": 1.5, "centre_eV": -8.72, "lower_mark_eV": -11.9, "upper_mark_eV": -3.9}, "Ge 4p": {"electrons_per_atom": 2.4, "centre_eV": -4.25, "lower_mark_eV": null, "upper_mark_eV": -1.5}, "Ir 5d": {"electrons_per_atom": 7.9, "centre_eV": -3.32, "lower_mark_eV": -6.3, "upper_mark_eV": -1.6}, "S 3p": {"electrons_per_atom": 4.4, "centre_eV": -4.58, "lower_mark_eV": -7.9, "upper_mark_eV": -1.7}}, "shares_within_0.3_eV_of_the_valence_band_top_percent": {"S 3p": 49, "Ge 4p": 25, "Ir 5d": 17, "Ge 4s": 2, "the rest": 7}, "shares_within_0.3_eV_of_the_conduction_band_bottom_percent": {"Ge 4p": 30, "Ir 5d": 29, "S 3p": 17, "Ge 4s": 11, "the rest": 13}, "shares_of_the_highest_filled_state_percent": {"S 3p": 54, "Ge 4p": 24, "Ir 5d": 16, "the rest": 6}, "shares_of_the_lowest_empty_state_percent": {"Ge 4p": 54, "Ir 5d": 23, "S 3p": 8, "Ge 4s": 4, "the rest": 11}}, "ground_state": {"method": "r²SCAN", "program": "our DFT code", "energy_above_hull_meV_per_atom": 0, "magnetic_order": "none"}, "notes_on_the_results": {"notes": ["Part of Ge 4p lies far down, among the s bands, which pull its lower mark down to −10.8 eV, so that isn't given as a value."]}, "run_times": {"this_property": ["Our DFT code, r²SCAN single point with density of states (32 atoms, 3×3×3 k-mesh, 7×7×7 k-mesh for the density of states): 64 s on 16 vCPUs (AMD EPYC)."]}}